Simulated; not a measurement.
{"formula": "BaBe(PO4)F", "space_group": "Cc", "property": "second-order optical susceptibility", "method": {"name": "r²SCAN perturbation theory to third order, for the electrons at low frequency with the ions held", "program": "The DFT code, with our own scripts for the figures over directions", "known_error": "In our tests on 17 crystals with gaps over 1.5 eV in r²SCAN, a main entry was typically 15% from the one measured with infrared light and at worst 3 times it, in NaNO₂, and small entries were far rougher."}, "notes": ["The response has local fields but no excitons, and keeps r²SCAN's own gap, which is about 7.1 eV on its k-mesh, though a mesh can miss the band edges.", "d is half of χ⁽²⁾, in Voigt's notation with x along a, y along b and z normal to both. Symmetry, and Kleinman's at low frequency, gives the entries that aren't listed, and all change sign in the inverted crystal.", "A powder's d is Kurtz and Perry's root mean square over orientations, which ignores phase matching. The largest d is a size, without its sign.", "Miller's ratio is the powder's d over the cube of the mean linear susceptibility.", "The remaining notes are on the crystal's structure and ground state.", "The gap in r²SCAN is typically 20 to 30% too narrow, by our tests."], "values": {"powder_d_pm_per_V": 1.07, "largest_d_with_pump_and_harmonic_polarised_alike_pm_per_V": 1.6, "light_polarised_for_that_d": "at θ = 78° from z and φ = 125° from x", "d_pm_per_V": {"d12": 1.19, "d33": 1.03, "d13": -0.85, "d32": -0.63, "d31": -0.53, "d11": 0.17}, "refractive_indices_for_light_polarised": {"at θ = 2° from z and φ = 180° from x": 1.644, "along b": 1.645, "at θ = 88° from z and φ = 0° from x": 1.647}, "miller_ratio_pm_per_V": 0.216}, "measured": ["Measured on BaBe(PO4)F (babefphite, I41/amd): refractive index 1.629 (at 589 nm, in the basal plane)."], "structure": {"cell": {"a": 6.888, "b": 6.891, "c": 9.053, "beta": 111.98}, "sites": [["Ba", "4a", 0, 0.1255, 0], ["Be", "4a", 0.0933, 0.3831, 0.6643], ["P", "4a", 0.4303, 0.1362, 0.8349], ["O", "4a", 0.0075, 0.4354, 0.8029], ["O", "4a", 0.0871, 0.2067, 0.3406], ["O", "4a", 0.2148, 0.1767, 0.7023], ["O", "4a", 0.3985, 0.1256, 0.9951], ["F", "4a", 0.2468, 0.4558, 0.153]], "relaxed_in": "r²SCAN", "starting_structure": "a measured one from the Crystallography Open Database"}, "ground_state": {"method": "r²SCAN", "program": "dft", "energy_above_hull_meV_per_atom": 0, "magnetic_order": "none"}, "notes_on_the_results": {"notes": ["The remaining notes are on the crystal's structure and ground state.", "The crystal's relaxation began in space group P1 with 16 atoms in the primitive cell, and ended within 0.03 Å of the higher symmetry of space group Cc."]}, "run_times": {"this_property": ["r²SCAN DFPT Raman tensors and χ⁽²⁾ with their ground state (16 atoms, 32 k-points, 75-point k-mesh for the density and further k-points of its own for the field's response): 63 s on 16 vCPUs (AMD EPYC)."]}}